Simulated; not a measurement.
{"formula": "ZrB2", "space_group": "P6/mmm", "property": "the elastic constants, and the bulk, shear and Young's moduli, in a hybrid", "method": {"name": "small strains in a hybrid, starting from the crystal as relaxed in r²SCAN0", "program": "dft", "run_in": "r²SCAN0", "as_run": ["The DFT code strained the relaxed crystal in r²SCAN0. Its stresses are corrected for a coarse k-mesh by runs of r²SCAN. r²SCAN has next to no gap there, so that correction is rough. With unscreened exchange a metal's shear constants may be further off."], "in_general": "The crystal is strained slightly along each independent direction, in the hybrid that relaxed it and its own magnetic order. Each cell's atoms are relaxed on a coarse k-mesh, and r²SCAN's change of stress on a fine one corrects for that, except in a magnetic or correlated insulator, or where a strain nearly closes r²SCAN's gap. The moduli are Hill's means at 0 K. The DFT code relaxes the crystal and each strained cell's atoms, and gives the stresses. Our own scripts combine them and fit the constants.", "caveats": ["Those differ slightly, which adds to the error of any difference between the runs, and can by itself fail a check."]}, "caution": "Some of these results are doubtful; see the notes after them.", "structure": {"cell": {"a": 3.159, "c": 3.53}, "sites": [["Zr", "1a", 0, 0, 0], ["B", "2d", "1/3", "2/3", 0.5]], "relaxed_in": "r²SCAN0", "starting_structure": "a measured one from the Crystallography Open Database"}, "values": {"bulk_modulus_in_GPa": 255, "shear_modulus_in_GPa": 261, "Young's_modulus_in_GPa": 583}, "notes_on_the_results": {"notes": ["The DFT code strained the relaxed crystal in r²SCAN0. Its stresses are corrected for a coarse k-mesh by runs of r²SCAN. r²SCAN has next to no gap there, so that correction is rough. With unscreened exchange a metal's shear constants may be further off.", "Elastic constants in GPa (atoms relaxed under strains of about 2%, x along a and y in the plane of a and b): C₁₁ = 622, C₁₂ = 50.7, C₁₃ = 120, C₃₃ = 476, C₄₄ = 279.", "A polycrystal, by Hill's mean: bulk modulus 255 GPa, shear modulus 261 GPa, Young's modulus 583 GPa, Poisson's ratio 0.12.", "With 1,210 k-points on the coarse mesh in place of 900, the bulk and shear moduli are 255 and 258 GPa, and single strains' stiffnesses move by up to 2%.", "Held at the hybrid's lattice and not its own, and with its atoms relaxed, r²SCAN gives a bulk modulus of 254 GPa and a shear modulus of 244 GPa."], "on_the_method": {"caveats": ["With 1,210 k-points on the coarse mesh in place of 900, the bulk and shear moduli are 255 and 258 GPa, and single strains' stiffnesses move by up to 2%."]}}, "run_times": {"this_calculation": ["r²SCAN relaxation in a fixed cell for the elastic constants, 5 runs (3 atoms, 11,109 k-points): from 4 s (1 step) to 49 s (3 steps) on 16 vCPUs, summing to 84 s.", "r²SCAN0 relaxation in a fixed cell for the elastic constants, 4 runs (3 atoms, 900 k-points): from 38 s (1 step) to 2.2 min (2 steps) on 16 vCPUs (AMD EPYC), summing to 5.7 min.", "r²SCAN single point for the elastic constants, 8 runs (3 atoms): from 2 s to 6 s (both of those: 900 k-points) on 4 vCPUs (Intel Xeon), summing to 31 s.", "r²SCAN single point for the elastic constants, 2 runs (3 atoms, 11,109 k-points): 5 s each on 4 vCPUs (Intel Xeon).", "r²SCAN single point for the elastic constants, 2 runs (3 atoms, 11,109 k-points): 10 to 12 s each on 16 vCPUs.", "r²SCAN0 single point for the elastic constants, 4 runs (3 atoms, 1,210 k-points): 34 to 44 s each on 16 vCPUs, summing to 2.6 min.", "Together these used 2.7 vCPU-hours."]}}